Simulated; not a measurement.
{"fragment": "SiICH3", "formula": "SiCH3I", "face": "tetragonal WSi₂(112)", "about": "Part of a network of reactions for the thermal atomic layer deposition of WSi2 on itself. The slab was cut from the crystal at rev-vdW-DF2's lattice (a = 3.226, c = 7.858 Å), and is 8.4 Å thick, with its lowest 57% of atoms held and Si outermost. In rev-vdW-DF2 it had the lowest surface energy of 19 endings of 9 low-index faces that aren't polar, each in its smallest cell, at chemical potentials midway between those of the film's equilibria with its two neighbouring solids. In rev-vdW-DF2's tests of this slab with Cl, CO and an adatom, a finer k-mesh than the energies' moved an energy of adsorption by up to 0.005 eV (0.3%), a wider cell (where the site was the same) by 0.04 eV (2.4%), and more held layers by 0.09 eV (5.5%), where the percentages are of those energies' mean size. Its outer atoms shift off their symmetric places, in patterns that lie within 0.02 eV a cell of one another. The film is taken to be this form of the crystal, though it may grow in another, or be amorphous.", "method": "Plane-wave PAW DFT. rev-vdW-DF2 made the structures and vibrations, from starts that learned potentials proposed, and r²SCAN+rVV10, optB88-vdW and RPBE are single points on those structures. optB88-vdW is close kin to rev-vdW-DF2, so their agreement shows little, and RPBE has no dispersion, so it binds large fragments too weakly. A star marks what is adsorbed. Each fragment is alone in its cell on a clean face, where a film that grows is crowded and rough. Energies are electronic, with no zero-point energy unless they say so. The slab is W24Si60, with its lowest 48 atoms held, in a cell of 1.24 nm² by 25 Å, with a dipole correction. Its k-mesh is 2×2 shifted for structures and 3×3 for energies, which are extrapolated from a Gaussian smearing of 0.2 eV. Each energy had a search for lower electronic states. rev-vdW-DF2's also tested for a magnet, and the other methods have spin only where it found one. Free molecules and solids were relaxed in rev-vdW-DF2 too, in cells and meshes of their own, and each method has one cutoff for them and the slab. Atoms count as bonded within 1.22 times the sum of their covalent radii plus 0.1 Å, and hollows of different stacking aren't told apart. Wavenumbers are with the slab held still, so by the reduced mass the stretch of a bond to one of its atoms is too low, by up to about half where that atom is much the lighter.", "search": "The learned potential PET-MAD relaxed 112 starts, which were made by docking it at random sites. It then tried 64 changes to the lowest. Another learned potential relaxed 144 more starts. DFT relaxed 5 of the proposed structures.", "known_errors": ["Against 9 binding energies of H, O and small molecules on Ru, Rh and Ir, derived from measurements, the mean absolute error was 0.33 eV (29% of the mean size) in rev-vdW-DF2, 0.49 (43%) in r²SCAN+rVV10, 0.33 (29%) in optB88-vdW and 0.29 (25%) in RPBE. In rev-vdW-DF2, all of them were too strong. RPBE's error is mostly that of NH₃ and two alkanes, which it binds too weakly or not at all. In rev-vdW-DF2, 7 differences between them of over 0.2 eV (0.61 on average) were 25% off, and 100% had the right sign. So rev-vdW-DF2 missed our pass mark (0.2 eV and 25%, with differences under 50% off and 85% right in sign). Trends between faces are barely tested. No measured case had a halogen, a precursor or a large ligand, or was on Mo or a compound.", "A random 75 early fragments were searched again, about three times as hard and from another seed. In rev-vdW-DF2 that found a state over 0.1 eV lower (3% of a mean formation energy) in 6 of them, by at most 0.8 eV. The larger ones among them had had about 50 to 65 starts on PET-MAD, where later ones have 112."], "first_starts_that_became_something_else_on_PET-MAD": {"SiCH3* + I*": 20}, "formation_energy_eV": {"reaction": "CH4(g) + SiH4(g) + HI(g) → SiICH3* + 3 H2(g)", "rev-vdW-DF2": -1.52, "r²SCAN+rVV10": -1.6, "optB88-vdW": -1.49, "RPBE": -0.58, "range": "1.02 eV, 79% of their mean size (0.11 eV without RPBE)", "signs": "agree"}, "in_rev-vdW-DF2": {"bonded": "Si to 1 Si and 1 W", "bonds_to_the_slab_Å": {"Si5–Si(s)": [2.28], "Si5–W(s)": [2.58]}, "own_bonds_Å": {"C1–H2": 1.1, "C1–H3": 1.1, "C1–H4": 1.1, "C1–Si5": 1.88, "Si5–I6": 2.53}, "bader_charge_e": 0.08, "bader_charges_e": {"C1": -0.72, "H2": 0.03, "H3": 0.03, "H4": 0.02, "Si5": 1.2, "I6": -0.49}, "work_function_eV": {"clean": 4.63, "with_it": 4.63}, "d_band_centre_of_the_bonded_atoms_when_clean_eV": -0.31, "largest_move_of_a_slab_atom_Å": 0.25, "wavenumbers_cm-1": "24 37 71 114 164 191 211 251 357 682 756 771 1220 1384 1396 2925 3003 3027", "poses_and_their_eV_above_it_on_the_structures_mesh": [["Si to 1 Si and 1 W", 0.0], ["Si to 1 Si and 1 W", 0.05], ["Si to 1 Si and 1 W", 0.12], ["Si to 2 Si", 0.16]], "structure_Å": "C1 0.00 0.00 2.52; H2 -0.28 -0.55 3.43; H3 0.59 0.88 2.81; H4 -0.91 0.34 2.00; Si5 1.01 -1.10 1.37; I6 2.85 -2.05 2.81; W(s) 1.45 -0.76 -1.15; Si(s) -0.04 -2.69 0.12"}, "run_times": ["a search for a fragment's poses with the learned potential PET-MAD (90 atoms): 669 s on 16 vCPUs (Intel Xeon).", "relaxations with a learned potential, and not DFT (90 atoms): 25 s on one shared H100.", "rev-vdW-DF2 relaxation of a slab, 6 runs (84 to 90 atoms): 26 to 233 s each on 16 vCPUs (AMD EPYC, Intel Xeon).", "rev-vdW-DF2 single point on a slab, with a search for lower electronic states, 3 runs (84 to 90 atoms): 16 to 494 s each on 16 vCPUs (AMD EPYC, Intel Xeon).", "r²SCAN+rVV10 single point on a slab, with a search for lower electronic states, 2 runs (84 to 90 atoms): 82 to 272 s each on 16 vCPUs (AMD EPYC, Intel Xeon).", "optB88-vdW single point on a slab, with a search for lower electronic states, 2 runs (84 to 90 atoms): 29 to 63 s each on 16 vCPUs (AMD EPYC, Intel Xeon).", "RPBE single point on a slab, with a search for lower electronic states, 2 runs (84 to 90 atoms): 19 to 48 s each on 16 vCPUs (AMD EPYC, Intel Xeon).", "rev-vdW-DF2 force constants of an adsorbate by finite differences in the DFT code (90 atoms): 452 s on 16 vCPUs (AMD EPYC)."]}